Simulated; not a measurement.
{"formula": "CaSnF6", "space_group": "R-3", "property": "point defect", "of": {"defect": "Sb on Sn's site"}, "method": {"name": "r²SCAN supercell at one k-point, searched from several starting structures in PBEsol, relaxed in VASP, given its energies by single points in our DFT code, corrected for its size, and set against HSE06's band edges", "program": "VASP 6.6.1 for the supercells' structures, with our DFT code for their energies, our DFT code for the band edges and the permittivity, and pydefect 0.10.1 for the correction", "known_error": "Twenty donors' levels were 0.15 eV from measured ones on average, but the seven deeper than 0.1 eV were 0.4 off and the worst 1.4; formation energies were 0.5 eV off for Schottky and Frenkel pairs, nearly all in halides, and a like calculation of neutral oxygen vacancies was 0.8 eV off. All those tests but the oxygen vacancies' had VASP's energies for the supercells, and not our DFT code's. The cells weren't relaxed again in our DFT code, which would usually change the energies only slightly. A capture's relaxation and emission peak are more sensitive to that."}, "notes": ["Charges from +1 to −1 were calculated, in a supercell of 48 atoms whose images lie 10.0 Å apart. There, at one mean-value k-point, away from Γ, VASP relaxed eight defect structures with PBEsol, and then, with r²SCAN, the best at each charge that the defect held. A relaxation stops, often at its first step in the second functional, once it is predicted to gain under 4 meV more in the first or 8 meV in the second, and that gain is counted. One that runs out of steps may have up to 50 meV left. The size correction (after Kumagai and Oba) uses a static permittivity of 4.6 to 4.9 by axis.", "The remaining notes are on the crystal's structure and ground state.", "The gap of a halide in r²SCAN is typically 25 to 35% too narrow, by our tests."], "caution": "Some of these results are doubtful; see the notes after them.", "structure": {"cell": {"a": 5.678, "c": 14.707}, "sites": [["Ca", "3a", 0, 0, 0], ["Sn", "3b", 0, 0, 0.5], ["F", "18f", 0.0237, 0.4214, 0.2442]], "relaxed_in": "r²SCAN", "starting_structure": "a calculated one from the Materials Project"}, "values": {"host_band_gap_eV": 8.15, "stable_charges": [1, 0, -1], "transition_levels": [{"charges": "+1/0", "above_valence_band_eV": 5.74, "below_conduction_band_eV": 2.41}, {"charges": "0/-1", "above_valence_band_eV": 5.97, "below_conduction_band_eV": 2.17}], "formation_energy_with_fermi_level_at_valence_band_top_eV": {"+1": -4.47, "0": 1.26, "-1": 7.24}, "formation_energy_with_fermi_level_in_mid_gap_eV": -0.4, "growth_for_these_energies": {"favours_the_defect": "most", "chemical_potentials_from_elements_at_0_K_eV": {"Sb": -1.92, "Sn": -3.15}, "in_equilibrium_with": ["solid CaF₂ from the Materials Project", "solid SbF₃ from the Materials Project", "solid CaSb₃F₁₅ (structure by analogy)"]}, "unpaired_electrons": {"+1": 0, "0": 1, "-1": 0}, "capture_of_a_carrier": {"charge_before": 0, "captures": "hole", "zero_phonon_line_eV": 5.74, "relaxation_energy_eV": 2.05, "mean_phonon_energy_meV": 65, "huang_rhys_factor": 31.6, "classical_barrier_to_nonradiative_capture_eV": 1.66, "emission_peak_if_radiative_eV": 3.69, "emission_width_at_300_K_eV": 0.93}}, "ground_state": {"method": "r²SCAN", "program": "our DFT code", "energy_above_hull_meV_per_atom": 0, "magnetic_order": "none"}, "notes_on_the_results": {"notes": ["Aligned by the mean electrostatic potential, HSE06's valence-band top lies 1.12 eV below r²SCAN's, and its conduction-band bottom 0.32 eV above r²SCAN's, whose gap is 6.71 eV with the supercell's settings. These values leave out spin–orbit coupling, which hardly changes the ground state's gap. Unless it is said below, a deep level stays put while those edges move, so its depth changes by that edge's shift.", "The formation energies and levels are from single points in our DFT code with r²SCAN, at the same k-point, on the structures that VASP relaxed: the perfect cell's and the defect's at charges of +1, 0 and −1. The elements' energies are our DFT code's too, as the chemical potentials are. The structures, the spins, the orbitals that decide which states count and the relaxation that follows a capture are VASP's. So are r²SCAN's own gap and band edges above, and the energy by which the perfect crystal traps a carrier, which therefore compares only roughly with the energies here.", "At a charge of +1, it has 6 F at 1.89 Å, where Sn had 6 F at 1.97 Å. At a charge of 0, with one unpaired electron and 38% of the atoms' spin on one Sb, it has 6 F at 2.03 Å, where Sn had 6 F at 1.97 Å. At a charge of −1, it has 6 F at 2.12 to 2.26 Å, where Sn had 6 F at 1.97 Å.", "At a charge of 0 the defect can capture a hole from the valence-band top, which frees 5.74 eV. The atoms then move, by 2.7 amu^½ Å in mass-weighted distance, and give 2.05 eV to phonons, so the emission peaks at 3.69 eV. Of that relaxation, 0.61 eV is the correction for the cell's size, mostly for the ions' polarisation beyond it. The motion and its forces are only those within the cell. By the forces that set off that motion, the phonons' mean energy is 65 meV, and so the Huang–Rhys factor is 32. That makes the band 0.86 eV wide at half its height in the cold, and 0.93 eV at 300 K. The two states' parabolas cross 1.7 eV up, which is the classical barrier to capture without light. Any error in HSE06's gap passes into these energies. Stiff modes rule the phonons' mean energy, so the Huang–Rhys factor is a lower bound. The hole is taken from its band's edge, though by this method it first traps itself in this crystal, by 1.93 eV, which would lower the zero-phonon line by as much. In our tests in GaN, this method's emission peaks were 0.15 to 0.9 eV too low.", "F₂ is taken as no richer than at 1000 K and 1 bar, and all else is at 0 K. With the Fermi level less than 4.47 eV above the valence-band top, or less than 0.91 eV below the conduction-band bottom, its energy is below zero, so it would form until it had pushed the Fermi level back.", "The charge 0 is stable by only 0.12 eV, which is within this method's error, so it may not be stable at all. Only the nearest neighbours are listed, so longer bonds may be left out. HSE06 often makes so wide a gap too narrow, by a few tenths of an eV or, in the widest, by over 2 eV, so levels may lie further from one edge or both than is given, and one just inside the true gap may be missed. The edges' error also passes into the formation energies of charged states, and of those with a shallow or localised carrier."]}, "run_times": {"this_property": ["Our DFT code, r²SCAN single point (8 atoms, 4×4×4 k-mesh): 5 s on 4 vCPUs (AMD EPYC).", "Our DFT code, HSE06 single point (8 atoms, 50 k-points): 15 s on 16 vCPUs (AMD EPYC).", "Our DFT code, r²SCAN single point with band energies (8 atoms, 5×5×5 k-mesh, bands at 4 k-points): 6 s on 4 vCPUs (AMD EPYC).", "Our DFT code, r²SCAN DFPT Γ-point phonons, permittivity and Born charges with their ground state (8 atoms, 4×4×4 k-mesh, further k-points of its own for the field's response): 10 s on 16 vCPUs (AMD EPYC).", "pydefect, finite-size charge corrections, 9 runs: 2 to 3 s each on 4 vCPUs (AMD EPYC), summing to 25 s.", "Our DFT code, r²SCAN single point, 4 runs (48 atoms, 1 k-point): from 44 s to 73 s (spin-polarised) on 4 vCPUs (Intel Xeon), summing to 3.5 min.", "Its runs, timed or not, include those on the perfect crystal, and any on an element, but not those behind its hull of competing phases."]}}